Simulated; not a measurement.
{"formula": "Ca6Mg2P", "space_group": "Fm-3m", "property": "optical response and colour of a metal", "method": {"name": "r²SCAN", "program": "dft", "known_error": "In our tests on 21 metals, its reflectance near 633 nm missed the measured one by 4 percentage points in the median, but by 19 to 28 in copper, TiN and AuAl₂, and in an earlier test by 38 in VN."}, "notes": ["The spectrum is that of independent particles, without local fields or spin–orbit coupling. The free electrons' damping isn't calculated, but taken as 0.1 eV. The transitions between bands are smeared by 0.1 eV, and their lifetimes, which would smooth peaks and dips, are left out.", "A reflectance is a flat surface's at normal incidence, and the colour is that of its mirror reflection in daylight. They and ε are means over polarisations. The film is free-standing and has that mean ε, and the sunlight is AM1.5G. The sphere is far smaller than the wavelength, and a value for a range is a mean over photon energy. The dip is the lowest clear local minimum from 390 to 750 nm, and its place is only rough.", "These are the figures of the magnetic order that is given, and can change much with that order. The plasma energy and colour can be far off if the moments are false.", "The lowest plasmon is taken as the first energy at which ε₁ rises through zero with an ε₂ under 2, or under 5 if that zero is sharp. The strongest peak of energy loss can lie far higher. Over 8 eV ε₁ often grazes zero, so the plasmon can be many eV wide, and another zero could have counted. Its energy hasn't been tested against measurement."], "caution": "The crystal's structure or ground state is in some doubt; see the notes after the results.", "structure": {"cell": {"a": 10.866}, "sites": [["Ca", "24e", 0.253, 0, 0], ["Mg", "8c", 0.25, 0.25, 0.25], ["P", "4a", 0, 0, 0]], "relaxed_in": "r²SCAN", "starting_structure": "a calculated one from the Alexandria database"}, "values": {"unscreened_plasma_energy_of_free_electrons_eV": 2.93, "lowest_plasmon_eV": 9.82, "interband_onset_eV": null, "reflectance_percent": {"450 nm": 43, "550 nm": 38, "633 nm": 58, "650 nm": 59}, "permittivity_at_633_nm": {"ε1": -4.9, "ε2": 5.4}, "dip_in_reflectance": {"wavelength_nm": 540, "reflectance_percent": 38}, "interband_ε2": {"0.5 eV": 41, "0.75 eV": 23, "1 eV": 18, "1.25 eV": 15, "1.5 eV": 12, "2 eV": 4.8, "3 eV": 4.4, "5 eV": 3.3}, "plasmonic_quality_−ε1/ε2_at_633_nm": 0.9, "colour_CIELAB": {"L*": 71, "a*": 13, "b*": 0, "C*": 13}, "sunlight_absorbed_by_an_opaque_piece_percent": 43, "daylight_through_a_10_nm_film_percent": 57, "absorption_of_a_small_sphere_in_water_um2_per_um3": {"400 to 700 nm": 44, "700 to 1350 nm": 10}, "mean_interband_ε2_from_800_to_2500_nm": 20}, "ground_state": {"method": "r²SCAN", "program": "dft", "energy_above_hull_meV_per_atom": 81, "magnetic_order": "ferromagnetic", "kind_of_order_is_decided_in_this_method": false}, "notes_on_the_results": {"notes": ["With the transitions between bands, the lowest plasmon lies at 9.82 eV, where the mean ε₁ rises through zero and ε₂, with the free electrons' part, is 0.43.", "Up to 8 eV, the mean ε₂ of the transitions between bands has a local peak of 6.4 at 2.5 eV. It is already over 1 at 0.3 eV, the lowest energy that is looked at, so no onset is given. A clear window, in which it stays under 1 just above the plasmon, is looked for only where the plasmon lies under 5 eV.", "Between 0.5 and 5 eV, a small sphere of it in water absorbs with its most prominent peak at 2.08 eV, where its cross-section for each volume is 48 μm² per μm³ and ε is −2.9 + 4.6i. By 5 eV that cross-section has risen further, to 99. The sphere's plasmon needs ε₁ near −3.5 and a small ε₂.", "The remaining notes are on the crystal's structure and ground state.", "The magnetic order is undecided, since no order with opposed spins was tried. DFT often gives a metal weak moments that the real one lacks, so this one's may not be real."]}, "run_times": {"this_property": ["r²SCAN single point with independent-particle optics (9 atoms, 7×7×7 k-mesh, 159 bands, k·p interpolation between the k-points, spin-polarised): 2.1 min on 4 vCPUs (AMD EPYC)."]}}